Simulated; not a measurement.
{"material": "amorphous Si₆₇B₃₃ oxynitride with 38% N", "nominal_atomic_percent": {"B": 12.98, "N": 23.05, "O": 37.61, "Si": 26.36}, "how_its_cells_were_made": "The learned potential PET-MAD-S 1.6 cooled 6 melts of about 100 atoms (starting temperature 3900 to 4400 K) at 110 to 120 K/ps, with its pressure corrected to DFT's, to 45% of their starting temperature, and then to 300 K in a few ps. VASP, in r²SCAN+rVV10 without spin, then relaxed each glass's atoms and volume at 0 K. Springs kept the hot anions from pairing. So fast a quench leaves more disorder than a real glass has, and the composition may really crystallise or unmix.", "caution": "Some of these results are doubtful; see the notes after them.", "cell": "Number 6 of 6. One cell's values scatter about the glass's.", "atoms_in_the_cell": {"B": 13, "N": 23, "O": 39, "Si": 27}, "structure": {"method": "A learned potential's quench, last relaxed in r²SCAN+rVV10 by our DFT code.", "cubic_cell_side_angstrom": 10.818, "positions_angstrom": {"B": [[3.68, 6.1, 7.35], [1.97, 2.26, 4.79], [8.08, 6.24, 4.9], [7.09, 10.3, 4.31], [2.32, 6.39, 5.27], [3.54, 7.42, 9.57], [9.39, 6.65, 1.62], [0.92, 10.06, 2.06], [6.45, 2.92, 4.64], [7.45, 8.14, 0.84], [1.96, 1.39, 8.82], [6.16, 10.19, 0.97], [8.09, 4.65, 1.19]], "N": [[1.15, 6.65, 4.44], [1.13, 9.05, 2.8], [6.92, 0.15, 10.79], [7.92, 2.87, 4.05], [8.82, 9.15, 7.21], [4.16, 6.57, 8.6], [5.68, 4.27, 4.27], [6.21, 8.71, 0.95], [4.23, 4.78, 6.95], [6.02, 9.31, 4.17], [9.97, 0.33, 6.45], [4.99, 0.81, 6.47], [6.9, 4.32, 1.58], [9.37, 5.16, 1.09], [0.71, 0.47, 1.49], [3.23, 1.72, 8.32], [8.68, 5.28, 5.75], [2.73, 6.97, 6.59], [10.21, 6.87, 2.76], [4.14, 6.93, 0.06], [8.58, 7.55, 0.96], [7.32, 0.7, 7.99], [5.56, 2.85, 8.41]], "O": [[7.1, 8.93, 9.15], [8.04, 4.15, 8.14], [2.05, 3.98, 8.03], [0.75, 8.78, 7.21], [1.1, 4.99, 1.88], [6.27, 5.13, 9.81], [1.11, 0.65, 8.05], [10.0, 1.39, 3.52], [0.39, 4.28, 10.07], [10.52, 2.78, 7.86], [5.32, 10.75, 1.89], [3.27, 2.31, 5.13], [1.47, 1.73, 10.07], [5.69, 1.8, 4.1], [3.11, 5.42, 4.69], [6.24, 8.39, 6.85], [7.71, 0.04, 3.23], [7.89, 5.56, 3.64], [7.48, 10.75, 5.51], [3.14, 9.8, 7.18], [4.96, 10.49, 8.94], [5.23, 6.71, 5.16], [3.84, 4.21, 9.78], [8.1, 6.7, 7.97], [4.0, 8.56, 2.43], [0.99, 2.13, 5.7], [1.68, 2.31, 3.43], [9.58, 1.05, 10.32], [6.69, 2.81, 6.05], [10.36, 4.28, 3.83], [10.32, 8.84, 4.92], [2.52, 8.24, 9.16], [8.36, 1.83, 1.6], [7.63, 2.81, 10.19], [0.06, 2.72, 1.23], [5.53, 6.43, 2.4], [7.72, 7.5, 5.03], [3.79, 10.8, 4.03], [10.43, 5.34, 7.84]], "Si": [[4.9, 7.6, 1.45], [6.56, 10.47, 9.18], [3.8, 3.46, 8.26], [0.26, 8.0, 3.76], [0.52, 4.11, 8.42], [6.81, 3.74, 9.13], [8.84, 5.36, 7.46], [4.62, 5.14, 5.31], [0.2, 1.35, 0.12], [7.57, 8.19, 7.78], [0.06, 4.39, 0.79], [4.0, 0.26, 7.74], [6.16, 8.0, 5.28], [2.3, 8.43, 7.5], [4.71, 5.57, 9.87], [10.31, 9.4, 6.44], [8.41, 1.51, 3.17], [0.43, 1.75, 2.62], [4.45, 1.21, 4.91], [4.74, 9.83, 3.13], [6.17, 1.83, 7.2], [8.35, 10.77, 6.86], [8.83, 4.23, 4.38], [6.31, 5.09, 2.91], [0.22, 1.51, 6.99], [0.42, 5.59, 3.28], [8.04, 1.44, 0.08]]}}, "density": {"method": "The volume that VASP's r²SCAN+rVV10 gave after the learned potential's quench.", "known_error": "It was 4% from the measured density (root mean square) in 45 oxide glasses and dense films.", "g_per_cm3": 2.42}, "thermal_conductivity": {"method": "Calculated by the harmonic theory of Allen and Feldman, in r²SCAN+rVV10 without spin, by our plane-wave PAW DFT code. That relaxed the cell's atoms again at its volume, to 0.003 eV/Å, and found its force constants by perturbation theory, at 500 eV and Γ. They were interpolated to 4×4×4 wavevectors, with the long-ranged forces of the Born charges. A mode's diffusivity sums its couplings to the others by the heat flux, and we gave that sum's delta function a Gaussian's standard deviation of 1.7 meV, which is four spacings of the lower half of the modes. The modes have Bose–Einstein statistics, and the structure is frozen at every temperature. Anharmonicity, the long free paths of sound waves, any electrons' heat and a film's interfaces are left out.", "known_error": "It usually reads low, and it failed its check on films. For about 55 bulk oxide glasses at room temperature, it gave a median 0.8 of the measured value, and 0.65 to 1.1 for eight in ten. About a quarter of those were measured as diffusivities, which we multiplied by our own heat capacities. For 19 oxide and nitride films the median was 0.8 too, but that range was 0.5 to 1.6, and it predicted the changes between one laboratory's films no better than assuming none. In–Zn and In–Ga–Zn oxides read 0.45 to 0.75, and no oxide of Hf or Zr could be checked. Other temperatures are nearly unchecked, and the cold values can be much lower still, as Si₃N₄'s was at 100 K.", "at_300_k_w_per_m_k": 0.93, "along_x_y_and_z_at_300_k_w_per_m_k": [0.839, 0.994, 0.958], "by_temperature_w_per_m_k": {"100 K": 0.396, "150 K": 0.592, "200 K": 0.737, "250 K": 0.846, "300 K": 0.93, "400 K": 1.05, "500 K": 1.12, "600 K": 1.17}}, "dielectric_response": {"method": "Perturbation theory in r²SCAN+rVV10 by our DFT code, on a shifted 2×2×2 mesh, with the ions' part from the harmonic modes at Γ. One soft mode can dominate that part in a cell.", "known_error": "These weren't themselves checked against measurements. In 356 oxide cells both constants were a median 2% above those of a method in VASP, whose static constant erred by about 25% against measured oxides. That one was 1.6 to 1.8 times too high for five of nine films with much La or Zr, and only 0.4 to 0.6 of the four highest measured constants, those of Nb₂O₅, SrTa₂O₆, LaLuO₃ and a bismuth borate.", "electronic_dielectric_constant": 2.75, "static_dielectric_constant": 4.99, "mean_born_charges_e": {"B": 2.03, "N": -2.01, "O": -1.75, "Si": 3.27}}, "notes_on_the_results": {"caution": ["In this cell, as last relaxed in r²SCAN+rVV10 by our DFT code, boron has only two neighbours within 2 Å at 3 of 13 sites. The learned potential's fast quench often leaves such atoms, which a real glass needn't have. In r²SCAN+rVV10, cells with them typically have a harmonic mode at 1,800 to 2,100 cm⁻¹, which cells without them lack."]}, "run_times": ["r²SCAN+rVV10 relaxation, perturbation theory with a field and Allen–Feldman sums in our DFT code (102 atoms): 357 s on 16 vCPUs (AMD EPYC)."]}